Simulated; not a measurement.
{"series": "Ions by the loss of iPr from Sb(iPr)X2, in the gas", "what_changes": "the ligand X", "about": "These values are gathered from the members' own records, and the series may have further members that aren't given here. A pair of members is compared in the methods that have both. The methods disagree on it if two put it in opposite orders, each by more than any stated margin, and it's otherwise too close to tell if one is within that margin. Signs are counted likewise. A percentage is null where the mean size is within the margin. Agreement between methods doesn't show that they're right.", "quantities": [{"quantity": "the threshold at 0 K of dissociative attachment, with the electron on what is lost, in eV", "methods_and_checks": ["A threshold is the least energy that an electron has to bring for the parts at rest, with no barrier or resonance calculated, and a negative one means that the step gives out energy. Single points in PySCF, in a triple-zeta basis with diffuse functions (quadruple zeta for CCSD(T)), on ωB97X-D3(BJ) structures, with a shared spin–orbit shift and, unless the value is vertical, zero-point energy. A member may never have been made. Each ion has the lowest form that any start reached. Other isomers weren't searched for, and may lie lower. Thresholds of attachment aren't checked against measurements."], "members": [{"member": "e⁻ + SbH2(iPr) → SbH2 + iPr⁻ (X = H)", "ωB97M-V": 2.39, "PBE0-D3(BJ)": 2.45, "r²SCAN-D4": 2.28, "B2GP-PLYP-D3(BJ)": 2.44, "CCSD(T)": 2.36}, {"member": "e⁻ + SbMe2(iPr) → SbMe2 + iPr⁻ (X = Me)", "ωB97M-V": 2.52, "PBE0-D3(BJ)": 2.55, "r²SCAN-D4": 2.4, "B2GP-PLYP-D3(BJ)": 2.56, "CCSD(T)": 2.51}, {"member": "e⁻ + Sb(iPr)Cl2 → SbCl2 + iPr⁻ (X = Cl)", "ωB97M-V": 2.57, "PBE0-D3(BJ)": 2.61, "r²SCAN-D4": 2.45, "B2GP-PLYP-D3(BJ)": 2.63, "CCSD(T)": 2.56}], "agreement": {"margin": 0.05, "all methods": {"on_each_member's_sign": {"agree": 3, "disagree": 0}, "on_each_pair's_order": {"agree": 2, "disagree": 0, "too_close_to_tell": 1}}, "PBE0-D3(BJ) against ωB97M-V": {"on_each_member's_sign": {"agree": 3, "disagree": 0}, "on_each_pair's_order": {"agree": 2, "disagree": 0, "too_close_to_tell": 1}, "mean_difference": 0.0433, "mean_absolute_difference_as_percent_of_the_mean_size": 1.7, "mean_absolute_difference_in_changes_between_members_as_percent_of_their_mean_size": 16.7}, "r²SCAN-D4 against ωB97M-V": {"on_each_member's_sign": {"agree": 3, "disagree": 0}, "on_each_pair's_order": {"agree": 2, "disagree": 0, "too_close_to_tell": 1}, "mean_difference": -0.117, "mean_absolute_difference_as_percent_of_the_mean_size": 4.7, "mean_absolute_difference_in_changes_between_members_as_percent_of_their_mean_size": 5.6}, "B2GP-PLYP-D3(BJ) against ωB97M-V": {"on_each_member's_sign": {"agree": 3, "disagree": 0}, "on_each_pair's_order": {"agree": 2, "disagree": 0, "too_close_to_tell": 1}, "mean_difference": 0.05, "mean_absolute_difference_as_percent_of_the_mean_size": 2.0, "mean_absolute_difference_in_changes_between_members_as_percent_of_their_mean_size": 11.1}, "CCSD(T) against ωB97M-V": {"on_each_member's_sign": {"agree": 3, "disagree": 0}, "on_each_pair's_order": {"agree": 2, "disagree": 0, "too_close_to_tell": 1}, "mean_difference": -0.0167, "mean_absolute_difference_as_percent_of_the_mean_size": 0.7, "mean_absolute_difference_in_changes_between_members_as_percent_of_their_mean_size": 11.1}}}, {"quantity": "the threshold at 0 K of dissociative ionisation, in eV", "methods_and_checks": ["A threshold is the least energy that an electron has to bring for the parts at rest, with no barrier or resonance calculated, and a negative one means that the step gives out energy. Single points in PySCF, in a triple-zeta basis with diffuse functions (quadruple zeta for CCSD(T)), on ωB97X-D3(BJ) structures, with a shared spin–orbit shift and, unless the value is vertical, zero-point energy. A member may never have been made. Each ion has the lowest form that any start reached. Other isomers weren't searched for, and may lie lower. The check that follows covers only the members that are marked as within it. On 16 measured thresholds of dissociative ionisation (of halomethanes, three hydrides and three carbonyls), ωB97M-V is off by a mean of 0.25 eV (2.1%), which passes the limit of 3% that was set beforehand, as do its trends."], "members": [{"member": "e⁻ + SbH2(iPr) → SbH2⁺ + iPr + 2 e⁻ (X = H)", "ωB97M-V": 10.73, "PBE0-D3(BJ)": 10.77, "r²SCAN-D4": 10.74, "B2GP-PLYP-D3(BJ)": 10.7, "CCSD(T)": 10.73}, {"member": "e⁻ + SbMe2(iPr) → SbMe2⁺ + iPr + 2 e⁻ (X = Me)", "ωB97M-V": 9.7, "PBE0-D3(BJ)": 9.66, "r²SCAN-D4": 9.58, "B2GP-PLYP-D3(BJ)": 9.69, "CCSD(T)": 9.77}, {"member": "e⁻ + Sb(iPr)Cl2 → SbCl2⁺ + iPr + 2 e⁻ (X = Cl)", "ωB97M-V": 10.61, "PBE0-D3(BJ)": 10.53, "r²SCAN-D4": 10.36, "B2GP-PLYP-D3(BJ)": 10.56, "CCSD(T)": 10.61}], "agreement": {"margin": 0.05, "all methods": {"on_each_member's_sign": {"agree": 3, "disagree": 0}, "on_each_pair's_order": {"agree": 3, "disagree": 0}}, "PBE0-D3(BJ) against ωB97M-V": {"on_each_member's_sign": {"agree": 3, "disagree": 0}, "on_each_pair's_order": {"agree": 3, "disagree": 0}, "mean_difference": -0.0267, "mean_absolute_difference_as_percent_of_the_mean_size": 0.5, "mean_absolute_difference_in_changes_between_members_as_percent_of_their_mean_size": 11.7}, "r²SCAN-D4 against ωB97M-V": {"on_each_member's_sign": {"agree": 3, "disagree": 0}, "on_each_pair's_order": {"agree": 3, "disagree": 0}, "mean_difference": -0.12, "mean_absolute_difference_as_percent_of_the_mean_size": 1.2, "mean_absolute_difference_in_changes_between_members_as_percent_of_their_mean_size": 25.2}, "B2GP-PLYP-D3(BJ) against ωB97M-V": {"on_each_member's_sign": {"agree": 3, "disagree": 0}, "on_each_pair's_order": {"agree": 3, "disagree": 0}, "mean_difference": -0.03, "mean_absolute_difference_as_percent_of_the_mean_size": 0.3, "mean_absolute_difference_in_changes_between_members_as_percent_of_their_mean_size": 3.9}, "CCSD(T) against ωB97M-V": {"on_each_member's_sign": {"agree": 3, "disagree": 0}, "on_each_pair's_order": {"agree": 3, "disagree": 0}, "mean_difference": 0.0233, "mean_absolute_difference_as_percent_of_the_mean_size": 0.2, "mean_absolute_difference_in_changes_between_members_as_percent_of_their_mean_size": 6.8}}}, {"quantity": "the threshold at 0 K of dissociative attachment, with the electron on what remains, in eV", "methods_and_checks": ["A threshold is the least energy that an electron has to bring for the parts at rest, with no barrier or resonance calculated, and a negative one means that the step gives out energy. Single points in PySCF, in a triple-zeta basis with diffuse functions (quadruple zeta for CCSD(T)), on ωB97X-D3(BJ) structures, with a shared spin–orbit shift and, unless the value is vertical, zero-point energy. A member may never have been made. Each ion has the lowest form that any start reached. Other isomers weren't searched for, and may lie lower. Thresholds of attachment aren't checked against measurements."], "members": [{"member": "e⁻ + SbH2(iPr) → SbH2⁻ + iPr (X = H)", "ωB97M-V": 0.78, "PBE0-D3(BJ)": 0.74, "r²SCAN-D4": 0.59, "B2GP-PLYP-D3(BJ)": 0.84, "CCSD(T)": 0.8}, {"member": "e⁻ + SbMe2(iPr) → SbMe2⁻ + iPr (X = Me)", "ωB97M-V": 1.39, "PBE0-D3(BJ)": 1.37, "r²SCAN-D4": 1.21, "B2GP-PLYP-D3(BJ)": 1.42, "CCSD(T)": 1.38}, {"member": "e⁻ + Sb(iPr)Cl2 → SbCl2⁻ + iPr (X = Cl)", "note": "The methods disagree on the spin of SbCl2⁻: the triplet is lower in PBE0-D3(BJ) and r²SCAN-D4, by up to 0.10 eV. The relaxed SbCl2⁻ is taken as the singlet in every method.", "ωB97M-V": 0.39, "PBE0-D3(BJ)": 0.41, "r²SCAN-D4": 0.3, "B2GP-PLYP-D3(BJ)": 0.46, "CCSD(T)": 0.44}], "agreement": {"margin": 0.05, "all methods": {"on_each_member's_sign": {"agree": 3, "disagree": 0}, "on_each_pair's_order": {"agree": 3, "disagree": 0}}, "PBE0-D3(BJ) against ωB97M-V": {"on_each_member's_sign": {"agree": 3, "disagree": 0}, "on_each_pair's_order": {"agree": 3, "disagree": 0}, "mean_difference": -0.0133, "mean_absolute_difference_as_percent_of_the_mean_size": 3.1, "mean_absolute_difference_in_changes_between_members_as_percent_of_their_mean_size": 6.0}, "r²SCAN-D4 against ωB97M-V": {"on_each_member's_sign": {"agree": 3, "disagree": 0}, "on_each_pair's_order": {"agree": 3, "disagree": 0}, "mean_difference": -0.153, "mean_absolute_difference_as_percent_of_the_mean_size": 18.0, "mean_absolute_difference_in_changes_between_members_as_percent_of_their_mean_size": 10.0}, "B2GP-PLYP-D3(BJ) against ωB97M-V": {"on_each_member's_sign": {"agree": 3, "disagree": 0}, "on_each_pair's_order": {"agree": 3, "disagree": 0}, "mean_difference": 0.0533, "mean_absolute_difference_as_percent_of_the_mean_size": 6.2, "mean_absolute_difference_in_changes_between_members_as_percent_of_their_mean_size": 4.0}, "CCSD(T) against ωB97M-V": {"on_each_member's_sign": {"agree": 3, "disagree": 0}, "on_each_pair's_order": {"agree": 3, "disagree": 0}, "mean_difference": 0.02, "mean_absolute_difference_as_percent_of_the_mean_size": 3.1, "mean_absolute_difference_in_changes_between_members_as_percent_of_their_mean_size": 6.0}}}]}